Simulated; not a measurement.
{"material": "amorphous C₈₁H₁₉ at 2.482 g/cm³", "family": "covalent amorphous films", "design": {"base": "C", "second": "H", "second_percent": 19, "third": null, "third_percent": 0, "fourth": null, "fourth_percent": 0, "packing": 81}, "nominal_atomic_percent": {"C": 81.0, "H": 19.0}, "method": "One cell of this glass, which learned potentials quenched from the melt and DFT then relaxed. One cell's values scatter about the glass's. Springs hindered gas molecules from forming while it was hot, and where there is Si they also hinder any O from bonding to C or H. The density is an input. So fast a quench leaves far more dangling bonds than a real film has, and the composition may really crystallise or unmix. VASP then calculated the cells in r²SCAN+rVV10 at one k-point, without spin. A cell counts as relaxed if no force is over 0.15 eV/Å. A learned potential proposes how the ions follow a strain or a field, and directions in which it slides are pinned. That can leave one cell's modulus a fifth too high. The moduli are Voigt's averages, an upper bound. Neighbours are counted within 0.4 Å of the sum of their covalent radii but not across four-membered rings, and their means are over the atoms other than hydrogen. The mean bond length averages each kind of bond's median, and leaves out bonds to hydrogen. The formation energy is from the elements' crystals and molecules, whose runs had their own cutoff and k-meshes, with no correction. The electrons' responses are plain r²SCAN's. The spectrum is of independent electrons on a finer mesh, with the empty bands raised by HSE06's shift. The index is at 633 nm, from ε∞ in a finite field, with that spectrum's dispersion. A defect's absorption can pull a cell's index below √ε∞.", "check_against_measurements": {"summary": "Against measurements on deposited films, at their measured densities, this method's mean error, and its root-mean-square error in a change, were: Young's modulus 15% high and 31% (9 cases, and 4 with no value); index 31% high and 76% (10 cases, and 7 with no value); dielectric constant κ 4% low and 23% (13 cases, and 1 with no value). Over amorphous materials of all sorts, they were 1% high and 2% for 50 bond lengths, and 1% high and 13% for 53 coordination numbers. The index did no better than predicting no change. No formation energy or thermal conductivity was compared.", "properties": {"Young's modulus": {"bar": "missed, with an error in a change of 31%, against a bar of 22% and 143% for predicting no change", "least_change_taken_as_resolved": "37%"}, "dielectric constant κ": {"bar": "missed, with an error in a change of 23%, against a bar of 15% and 40% for predicting no change", "least_change_taken_as_resolved": "27%"}, "mean bond length": {"bar": "missed, with an error in a change of 2.7% among films, against a bar of 2% and 22% for predicting no change", "least_change_taken_as_resolved": "4%"}, "mean coordination number": {"bar": "missed, with an error in a change of 13% (15% among films), against a bar of 10% and 69% for predicting no change", "least_change_taken_as_resolved": "17%"}}, "failed": {"refractive index": "an error in a change of 76%, against a bar of 3.5% and 18% for predicting no change"}}, "atoms_in_the_cell": {"C": 94, "H": 22}, "density_g_per_cm3": 2.482, "youngs_modulus_gpa": 388.944, "mean_coordination": 3.404, "mean_bond_length_angstrom": 1.482, "formation_energy_ev_per_atom": 0.425, "pressure_gpa": 6.539, "bulk_modulus_gpa": 224.66, "shear_modulus_gpa": 160.527, "failures": [], "structure_from_the_learned_potential": {"cubic_cell_side_angstrom": 9.166, "positions_angstrom": {"C": [[1.126, 8.908, 0.837], [8.794, 3.02, 6.491], [2.5, 6.679, 5.83], [6.916, 6.311, 1.723], [5.084, 7.212, 3.396], [5.681, 3.606, 3.643], [2.192, 4.728, 2.268], [9.136, 0.509, 6.093], [6.405, 0.162, 5.072], [2.45, 1.741, 0.14], [3.149, 1.181, 6.361], [5.791, 3.191, 2.321], [0.316, 1.965, 1.527], [9.086, 2.898, 2.671], [2.598, 8.14, 5.77], [6.497, 8.196, 0.135], [8.142, 4.452, 0.944], [0.801, 0.618, 5.028], [8.857, 1.671, 6.929], [6.174, 8.962, 6.451], [2.177, 0.285, 9.126], [4.839, 2.917, 5.729], [0.51, 7.505, 7.319], [1.173, 7.345, 3.793], [4.334, 4.897, 0.976], [8.738, 1.376, 8.32], [8.705, 8.385, 6.701], [2.01, 7.448, 7.084], [6.18, 7.517, 1.332], [8.085, 5.001, 3.413], [6.005, 1.603, 0.593], [1.954, 3.933, 0.986], [3.16, 4.674, 0.075], [7.753, 6.192, 8.374], [8.911, 3.515, 5.133], [5.65, 2.596, 4.596], [2.999, 7.236, 8.412], [8.142, 4.609, 4.789], [2.875, 8.428, 2.533], [7.33, 8.305, 7.067], [8.784, 3.681, 8.965], [7.659, 6.399, 3.096], [1.816, 4.146, 3.627], [8.621, 8.728, 2.488], [6.365, 1.935, 1.985], [0.096, 6.513, 8.198], [5.329, 4.931, 4.143], [3.667, 4.096, 7.98], [7.082, 7.545, 8.258], [0.719, 3.054, 3.989], [7.465, 9.094, 3.078], [6.282, 1.4, 4.351], [2.15, 7.268, 2.662], [5.444, 2.856, 6.908], [2.407, 6.086, 0.115], [7.369, 5.29, 5.772], [3.897, 5.166, 4.516], [3.136, 3.937, 4.257], [4.428, 5.849, 3.343], [3.649, 5.384, 2.173], [8.981, 7.306, 2.867], [1.041, 5.712, 8.865], [5.864, 0.359, 9.159], [3.1, 4.415, 6.644], [3.447, 8.557, 9.161], [1.699, 8.682, 4.554], [7.581, 5.623, 0.602], [3.625, 9.097, 6.208], [8.412, 4.082, 2.369], [2.422, 6.168, 1.781], [6.547, 6.986, 4.066], [5.077, 6.142, 6.271], [5.302, 2.824, 0.153], [6.143, 5.892, 5.153], [8.372, 3.959, 7.51], [3.665, 5.694, 5.879], [3.341, 3.315, 5.587], [0.306, 0.412, 1.674], [6.814, 1.186, 3.039], [5.099, 7.831, 2.049], [0.84, 4.448, 0.149], [7.702, 5.128, 7.159], [4.625, 0.147, 8.375], [1.834, 2.434, 1.289], [6.939, 8.397, 4.228], [4.883, 8.95, 6.98], [2.457, 2.122, 5.57], [4.772, 3.273, 8.074], [2.702, 0.068, 3.605], [1.324, 6.329, 4.91], [3.923, 8.628, 1.528], [5.15, 3.7, 1.183], [1.408, 1.931, 4.738], [8.88, 2.273, 0.152]], "H": [[5.405, 5.558, 7.128], [3.368, 0.884, 3.816], [1.805, 0.173, 8.106], [5.091, 7.164, 6.594], [4.57, 7.856, 4.11], [4.206, 1.131, 8.27], [0.405, 6.222, 5.465], [4.187, 0.523, 1.622], [6.451, 2.483, 6.989], [3.913, 6.825, 8.0], [2.372, 2.195, 2.209], [0.175, 6.78, 1.982], [4.925, 5.693, 0.506], [0.935, 7.86, 0.719], [1.448, 5.282, 4.386], [2.158, 2.262, 8.395], [8.727, 0.341, 8.579], [3.684, 3.319, 3.537], [3.5, 1.939, 0.289], [6.16, 5.597, 2.036], [3.695, 1.73, 7.084], [2.022, 4.57, 6.755]]}}, "structure_relaxed_by_dft": {"cubic_cell_side_angstrom": 9.166, "positions_angstrom": {"C": [[1.135, 8.897, 0.831], [8.782, 3.016, 6.503], [2.504, 6.689, 5.847], [6.922, 6.322, 1.742], [5.077, 7.216, 3.396], [5.685, 3.604, 3.633], [2.206, 4.732, 2.247], [9.109, 0.498, 6.092], [6.387, 0.149, 5.079], [2.403, 1.745, 0.062], [3.12, 1.208, 6.4], [5.813, 3.184, 2.312], [0.34, 1.955, 1.532], [9.092, 2.887, 2.671], [2.597, 8.153, 5.782], [6.488, 8.178, 0.126], [8.09, 4.429, 0.945], [0.767, 0.61, 5.01], [8.844, 1.648, 6.942], [6.168, 8.953, 6.455], [2.17, 0.278, 9.097], [4.828, 2.912, 5.721], [0.517, 7.506, 7.344], [1.192, 7.349, 3.799], [4.352, 4.894, 0.973], [8.749, 1.357, 8.335], [8.703, 8.381, 6.711], [2.027, 7.454, 7.097], [6.174, 7.519, 1.334], [8.118, 5.003, 3.417], [6.038, 1.591, 0.591], [1.987, 3.916, 0.959], [3.184, 4.673, 0.071], [7.756, 6.189, 8.386], [8.923, 3.523, 5.17], [5.629, 2.583, 4.584], [3.016, 7.238, 8.42], [8.159, 4.623, 4.806], [2.883, 8.452, 2.541], [7.329, 8.292, 7.066], [8.769, 3.673, 8.982], [7.677, 6.407, 3.094], [1.8, 4.13, 3.6], [8.63, 8.729, 2.483], [6.401, 1.933, 1.98], [0.104, 6.507, 8.2], [5.318, 4.926, 4.133], [3.689, 4.102, 7.974], [7.074, 7.519, 8.256], [0.7, 3.05, 3.999], [7.481, 9.1, 3.098], [6.245, 1.382, 4.346], [2.181, 7.278, 2.66], [5.45, 2.863, 6.891], [2.418, 6.08, 0.116], [7.356, 5.283, 5.777], [3.89, 5.155, 4.51], [3.114, 3.928, 4.249], [4.424, 5.85, 3.339], [3.651, 5.379, 2.169], [8.997, 7.313, 2.867], [1.062, 5.673, 8.831], [5.885, 0.358, 9.149], [3.098, 4.408, 6.639], [3.458, 8.576, 0.001], [1.697, 8.685, 4.562], [7.563, 5.615, 0.607], [3.605, 9.129, 6.23], [8.406, 4.066, 2.366], [2.423, 6.165, 1.762], [6.555, 6.988, 4.065], [5.074, 6.148, 6.268], [5.32, 2.817, 0.146], [6.138, 5.895, 5.148], [8.352, 3.951, 7.527], [3.66, 5.694, 5.879], [3.317, 3.316, 5.588], [0.315, 0.41, 1.672], [6.813, 1.172, 3.049], [5.095, 7.854, 2.05], [0.877, 4.407, 0.095], [7.691, 5.126, 7.184], [4.634, 0.149, 8.377], [1.858, 2.418, 1.253], [6.958, 8.394, 4.248], [4.874, 8.963, 6.978], [2.422, 2.126, 5.591], [4.788, 3.272, 8.066], [2.7, 0.101, 3.611], [1.317, 6.344, 4.948], [3.932, 8.673, 1.533], [5.183, 3.7, 1.169], [1.39, 1.92, 4.74], [8.883, 2.26, 0.167]], "H": [[5.396, 5.557, 7.13], [3.4, 0.884, 3.855], [1.799, 0.138, 8.079], [5.079, 7.176, 6.585], [4.575, 7.866, 4.115], [4.239, 1.147, 8.278], [0.392, 6.343, 5.514], [4.182, 0.573, 1.617], [6.463, 2.496, 6.955], [3.934, 6.823, 8.015], [2.417, 2.133, 2.156], [0.187, 6.779, 1.98], [4.941, 5.702, 0.509], [0.955, 7.844, 0.721], [1.376, 5.31, 4.521], [2.039, 2.257, 8.336], [8.735, 0.318, 8.609], [3.663, 3.301, 3.53], [3.456, 1.962, 0.133], [6.161, 5.612, 2.053], [3.672, 1.782, 7.097], [2.02, 4.554, 6.773]]}}, "run_times": ["melt and quenches on learned NEPs in LAMMPS, and an anneal on PET-MAD-S 1.6, 6 runs (115 to 116 atoms): 3,745 to 4,120 s each on 4 vCPUs (Intel Xeon).", "r²SCAN+rVV10 relaxation in VASP, 6 runs (115 to 116 atoms): 248 to 617 s each on 16 vCPUs (AMD EPYC, Intel Xeon).", "a step, with no result, 4 runs: 31 to 1,922 s each on 16 vCPUs (AMD EPYC, Intel Xeon).", "r²SCAN+rVV10 elastic constants in VASP, 6 runs (115 to 116 atoms): 411 to 859 s each on 16 vCPUs (AMD EPYC, Intel Xeon).", "HSE06 levels in VASP, 4 runs (115 to 116 atoms): 72 to 111 s each on 16 vCPUs (AMD EPYC, Intel Xeon).", "r²SCAN optical spectrum in VASP, 4 runs (115 to 116 atoms): 190 to 361 s each on 16 vCPUs (AMD EPYC, Intel Xeon)."]}